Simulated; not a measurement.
{"formula": "Pd3Se", "space_group": "Cmcm", "property": "surface energy and work function", "of": {"face": "(0 0 1)", "terminations": ["Pd2Se, with Pd at 1.55 Å beneath it as cut", "Pd, with Pd2Se at 1.55 Å beneath it as cut"]}, "method": {"name": "r²SCAN on a slab", "program": "dft", "known_error": "In our r²SCAN tests, work functions were 0.2 eV too low on average and up to 0.7 (37 faces of 16 crystals), and five elements' mean surface energies within 21% of measurement; compounds' are untested."}, "notes": ["The surface stress is rough: in our test on one face of a metal, it went from 0.8 to 1.9 N/m with the mesh and the thickness.", "The cut breaks 18.6 Pd–Pd (2.82 to 2.96 Å) and 4.7 Pd–Se (2.41 Å) bonds per nm², for the two new faces together.", "The slab's two sides differ, so its energy and stress are their means, and any pair of numbers is in the order of the terminations.", "The slab is bare and stoichiometric. A learned potential (PET-OMat) chose its cut and starting positions, from which r²SCAN relaxed it, with its middle held. A reconstruction may have been missed, and no other thickness was tried."], "values": {"mean_surface_energy_J_per_m2": 0.88, "work_function_eV": [5.21, 4.42], "mean_tensile_surface_stress_averaged_over_directions_N_per_m": 1.0, "outer_atoms_move_out_from_slab_middle_A": [{"Pd": -0.36, "Se": 0.3}, {"Pd": -0.33}]}, "structure": {"cell": {"a": 7.689, "b": 5.586, "c": 6.205}, "sites": [["Pd", "4a", 0, 0, 0], ["Pd", "8g", 0.1978, 0.3225, 0.25], ["Se", "4c", 0, 0.6691, 0.25]], "relaxed_in": "r²SCAN", "starting_structure": "a calculated one from the Alexandria database", "slab": {"atoms": 24, "thickness_A": 18.6, "surface_cell": {"a": 4.75, "b": 4.75, "gamma": 108.0}}}, "ground_state": {"method": "r²SCAN", "program": "dft", "energy_above_hull_meV_per_atom": 20, "magnetic_order": "none"}, "notes_on_the_results": {"notes": ["Another cut of this face gives 0.86 J/m²."]}, "run_times": {"this_property": ["The learned potential PET-OMat, first guess at the structure, which DFT may not use (8 atoms): 11 s on 4 vCPUs (AMD EPYC).", "The learned potential PET-OMat, screening and relaxations of candidate slabs, 3 runs (at most 112 atoms): from 72 s (1 face) to 8.2 min (15 faces) on 16 vCPUs (AMD EPYC), summing to 11 min.", "r²SCAN relaxation in a fixed cell, 4 runs (cell with vacuum): from 32 s (24 atoms, 48 k-points, 4 steps) to 2.1 min (48 atoms, 32 k-points, 5 steps) on 16 vCPUs (AMD EPYC), summing to 5.8 min.", "r²SCAN single point, 8 runs: from 14 s (8 atoms, 1,584 k-points) to 1.9 min (48 atoms, 72 k-points, cell with vacuum) on 16 vCPUs (AMD EPYC), summing to 6.8 min.", "Together these used 6.3 vCPU-hours.", "These runs were for 4 cuts of its faces together."]}}